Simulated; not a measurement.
{"formula": "Sb2CNH3F14", "space_group": "P2_1/m", "property": "relaxed structure and formation energy", "method": {"name": "r²SCAN+rVV10", "program": "dft", "known_error": "On molecular and organic crystals with hydrogen in our tests, none with a Hubbard U, it put 14 formation energies 0.1 eV per atom below their measured enthalpies, and made volumes 5% too small, on average. Its competing phases and elements may have used any of our builds. Put on one zero, their energies agreed within 0.13 meV per atom in nine of ten, but about one magnetic run in fifty ended in another state."}, "notes": ["The values with spin–orbit coupling rest on a further run, with no atom moved. All the others leave it out.", "The hull is built from a list of measured and predicted phases of these elements, in the same method. Most of those were relaxed by a learned potential and then loosely by DFT, which in a few left the potential's cell as it was.", "The cohesive energy is relative to free atoms, and not to free molecules.", "A label such as Sb1 counts that element's sites, in the structure's order.", "Our list of phases has no other structure of this formula, so none was compared.", "In a crystal of molecules, the gap in r²SCAN+rVV10 was typically 35 to 45% narrower than by G₀W₀ in our tests."], "values": {"formation_energy_eV_per_atom": -2.046, "energy_above_hull_meV_per_atom": 18, "cohesive_energy_eV_per_atom": 3.83, "band_gap_eV": 5.69, "gap_is_direct": false, "least_direct_gap_eV": 5.73, "density_g_per_cm3": 3.49, "volume_Å3_per_atom": 12.19, "magnetic_order": "none", "formation_energy_with_spin_orbit_eV_per_atom": -2.042, "band_gap_with_spin_orbit_eV": 5.69, "least_direct_gap_with_spin_orbit_eV": 5.73, "dimensions_of_bonding": 0, "is_polar": false, "nearest_neighbours_Å": {"N–H": 1.03, "C–F": 1.32, "H–F": 1.8, "Sb–F": 1.86}, "neighbours": {"Sb1 and Sb2": "6 F at 1.86 to 2.06 Å [SbF₆ octahedron, uneven bonds, angles 83 to 96°]", "C": "3 F at 1.32 Å and 1 N at 1.48 Å", "N": "3 H at 1.03 Å and 1 C at 1.48 Å", "H1": "1 N at 1.03 Å, facing 1 F at 2.04 Å (N–H···F 136°)", "H2": "1 N at 1.03 Å, facing 1 F at 1.80 Å (N–H···F 152°)", "F1": "2 Sb at 2.04 and 2.06 Å (140° apart)", "F2, F3, F4, F6, F7 and F9": "1 Sb at 1.86 to 1.88 Å", "F5 and F10": "1 C at 1.32 Å", "F8": "1 H at 1.80 Å (bonded to another atom) and 1 Sb at 1.89 Å"}, "shortest_distances_of_other_pairs_Å": {"Sb–Sb": 3.85}, "lowest_mixture_of_other_formulas": [{"formula": "NH4SbF6", "space_group": "C2/c", "share_of_atoms": 0.359, "formation_energy_eV_per_atom": -1.826, "structure_is_by_analogy": true}, {"formula": "Sb7F29", "space_group": "P2_1/c", "share_of_atoms": 0.319, "formation_energy_eV_per_atom": -2.494, "structure_is_from": "the Materials Project"}, {"formula": "CF4", "space_group": "C2/c", "share_of_atoms": 0.238, "formation_energy_eV_per_atom": -2.036, "structure_is_from": "the Materials Project"}, {"formula": "SbH7F12", "space_group": "C2/m", "share_of_atoms": 0.066, "formation_energy_eV_per_atom": -1.918, "structure_is_from": "the Materials Project"}, {"formula": "N2", "space_group": "P4_2/mnm", "share_of_atoms": 0.018, "formation_energy_eV_per_atom": -0.047, "structure_is_from": "the Materials Project"}], "energy_above_that_mixture_meV_per_atom": 18}, "structure": {"cell": {"a": 7.408, "b": 7.47, "c": 9.414, "beta": 100.59}, "sites": [["Sb", "2e", -0.0039, 0.25, 0.3406], ["Sb", "2e", 0.2516, 0.25, 0.0194], ["C", "2e", 0.5422, 0.25, 0.614], ["N", "2e", 0.7099, 0.25, 0.7267], ["H", "2e", 0.6747, 0.25, 0.8273], ["H", "4f", 0.2136, 0.6376, 0.2852], ["F", "2e", 0.0393, 0.25, 0.1331], ["F", "2e", 0.0597, 0.25, 0.859], ["F", "2e", 0.4158, 0.25, 0.1952], ["F", "2e", 0.4367, 0.25, 0.9078], ["F", "2e", 0.5906, 0.25, 0.4858], ["F", "2e", 0.9787, 0.25, 0.5362], ["F", "4f", 0.1769, 0.5711, 0.7159], ["F", "4f", 0.1833, 0.074, 0.3689], ["F", "4f", 0.235, -0.0006, 0.0323], ["F", "4f", 0.4465, 0.105, 0.6294]], "relaxed_in": "r²SCAN+rVV10", "before_relaxation": {"source": "a calculated one from the Materials Project", "space_group": "P2_1/m", "cell": {"a": 7.821, "b": 7.845, "c": 10.16, "beta": 98.44}, "sites": [["Sb", "2e", 0.0021, 0.25, 0.3332], ["Sb", "2e", 0.2504, 0.25, 0.0258], ["C", "2e", 0.5424, 0.25, 0.6247], ["N", "2e", 0.7045, 0.25, 0.7241], ["H", "2e", 0.6724, 0.25, 0.8194], ["H", "4f", 0.2234, 0.6413, 0.2893], ["F", "2e", 0.0483, 0.25, 0.1393], ["F", "2e", 0.0647, 0.25, 0.8823], ["F", "2e", 0.4059, 0.25, 0.1876], ["F", "2e", 0.4256, 0.25, 0.9143], ["F", "2e", 0.5856, 0.25, 0.502], ["F", "2e", 0.9678, 0.25, 0.5143], ["F", "4f", 0.161, 0.577, 0.7213], ["F", "4f", 0.1796, 0.0784, 0.3619], ["F", "4f", 0.2367, 0.0082, 0.0403], ["F", "4f", 0.4519, 0.11, 0.6436]]}}, "notes_on_the_results": {"notes": ["DFT reaches this structure both by itself and after a learned potential has taken the relaxation's first steps. No distortion of lower symmetry was looked for, except any that an order of spins or orbitals brings, so the crystal may be unstable against one.", "Through its 6 F, each Sb shares a corner with 1 Sb (Sb–F–Sb 140°). Through its 1 N and 3 F, C shares no corner.", "The strongest bonds, judged by their lengths, form separate Sb₂F₁₁ and CH₃NF₃ groups, and the shortest contact between those is H–F at 1.80 Å. Between atoms other than H it is F–F at 2.64 Å.", "The formation energy is relative to rhombohedral Sb, graphite, N₂ molecules, H₂ molecules and F₂ molecules.", "The relaxed crystal is itself among the listed phases, one from the Materials Project, and the Materials Project or the COD lists a sample in its space group.", "No moments survive from a start with parallel spins.", "The band gap is indirect, from the zone-boundary point k = (0.5, 0, −0.5) to Γ. The least direct gap lies at Γ. Here k is in the reciprocal axes of the conventional cell."]}, "run_times": {"relaxation_and_ground_state": ["The learned potential PET-MAD, first guess at the structure, which DFT may not use (42 atoms): 26 s on 4 vCPUs (AMD EPYC).", "r²SCAN+rVV10 single point, 3 runs (42 atoms): from 10 s (18 k-points) to 27 s (18 k-points, spin-polarised) on 16 vCPUs (Intel Xeon), summing to 49 s.", "r²SCAN+rVV10 relaxation, 4 runs (42 atoms): from 10 s (12 k-points, 8 steps) to 34 s (3×3×3 k-mesh, 10 steps) on 16 vCPUs, summing to 76 s.", "r²SCAN+rVV10 single point with band energies, 2 runs (42 atoms, 3×3×3 k-mesh): 27 s (bands at 27 k-points) and 36 s (bands at 70 k-points) on 16 vCPUs (Intel Xeon).", "r²SCAN+rVV10+SOC single point with band energies (42 atoms, 18 k-points, bands at 12 k-points): 44 s on 16 vCPUs (Intel Xeon).", "Together these used 64 vCPU-minutes."]}}